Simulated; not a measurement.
{"formula": "AlPO4", "space_group": "Cmcm", "property": "relaxed structure and formation energy", "method": {"name": "r²SCAN", "program": "dft", "known_error": "On oxides and halides in our tests, it missed measured formation enthalpies by 0.07 eV per atom and volumes by 1% on average. Its competing phases and elements may have used any of our builds. Put on one zero, their energies agreed within 0.13 meV per atom in nine of ten, but about one magnetic run in fifty ended in another state."}, "notes": ["A learned potential took the relaxation's first steps, and DFT finished it. No distortion of lower symmetry was looked for, except any that an order of spins or orbitals brings, so the crystal may be unstable against one.", "The hull is built from a list of measured and predicted phases of these elements, in the same method. Most of those were relaxed by a learned potential and then loosely by DFT, which in a few left the potential's cell as it was.", "A label such as O1 counts that element's sites, in the structure's order.", "The formation energy is relative to fcc Al, black P (measured enthalpies usually start from red P or else from white P, which lies higher) and O₂ molecules.", "A real form can lie above another if it is made at high pressure or temperature. DFT can also misrank two forms, as r²SCAN puts rutile above anatase, and hcp Co above bcc.", "The gap in r²SCAN is typically 20 to 30% too narrow, by our tests."], "values": {"formation_energy_eV_per_atom": -2.805, "energy_above_hull_meV_per_atom": 55, "cohesive_energy_eV_per_atom": 5.86, "band_gap_eV": 6.14, "gap_is_direct": false, "least_direct_gap_eV": 6.25, "density_g_per_cm3": 3.49, "volume_Å3_per_atom": 9.66, "magnetic_order": "none", "dimensions_of_bonding": 3, "is_polar": false, "nearest_neighbours_Å": {"P–O": 1.51, "Al–O": 1.81}, "neighbours": {"Al": "6 O (2 at 1.81 and 4 at 1.99 Å) [AlO₆ octahedron, angles 80 to 100°]", "P": "4 O (2 at 1.51 and 2 at 1.57 Å)", "O1": "1 P at 1.51 Å and 1 Al at 1.81 Å (P–O–Al 132°)", "O2": "1 P at 1.57 Å and 2 Al at 1.99 Å"}, "shortest_distances_of_other_pairs_Å": {"Al–Al": 3.0}, "lowest_mixture_of_other_formulas": [{"formula": "AlP3O9", "space_group": "P2_1/c", "share_of_atoms": 0.542, "formation_energy_eV_per_atom": -2.554, "structure_is_from": "the Materials Project"}, {"formula": "Al3O3(PO4)", "space_group": "R3m", "share_of_atoms": 0.458, "formation_energy_eV_per_atom": -3.046, "structure_is_by_analogy": true}], "energy_above_that_mixture_meV_per_atom": -25}, "measured": ["Measured on AlPO4 (berlinite (trigonal), P3121): density 2.62 g/cm³ (from lattice parameters).", "Measured on AlPO4 (phase not stated): density 2.59 g/cm³ (298 K, hexagonal).", "Measured on AlPO4 (phase not stated): formation enthalpy -1733.8 kJ/mol (single crystal, 298 K).", "Measured on AlPO4 (phase not stated): formation enthalpy -1733 kJ/mol (298 K).", "Measured on AlPO4 (phase not stated): optical gap 8.1 eV.", "Measured on AlPO4 (P3221): volume 12.88 Å³/atom (298 K, diffraction).", "Measured on AlPO4 (P3121): volume 12.89 Å³/atom (diffraction)."], "structure": {"cell": {"a": 5.109, "b": 7.568, "c": 5.994}, "sites": [["Al", "4a", 0, 0, 0], ["P", "4c", 0, 0.3472, 0.25], ["O", "8f", 0, 0.2364, 0.0414], ["O", "8g", 0.2494, 0.4688, 0.25]], "relaxed_in": "r²SCAN", "before_relaxation": {"source": "a calculated one from the Materials Project", "space_group": "Cmcm", "cell": {"a": 5.149, "b": 7.656, "c": 6.099}, "sites": [["Al", "4a", 0, 0, 0], ["P", "4c", 0, 0.3452, 0.25], ["O", "8f", 0, 0.2348, 0.0434], ["O", "8g", 0.2493, 0.4666, 0.25]]}}, "notes_on_the_results": {"notes": ["Through its 6 O, Al shares edges with 2 Al, and corners with 6 P. Through its 4 O, P shares corners with 6 Al.", "The crystal lies 55 meV per atom above another structure of this formula, a measured one (COD 9010367) in space group P3_121. That structure has a formation energy of −2.860 eV per atom and 12.9 Å³ per atom, and is listed with 18 atoms in its primitive cell. On its own mesh of k-points, that structure's gap is 6.5 eV in r²SCAN.", "The relaxed crystal is itself among the listed phases, one from the Materials Project, and the Materials Project or the COD lists a sample in its space group.", "No moments survive from a start with parallel spins.", "The band gap is indirect, from the zone-boundary point k = (0, 1, 0) to Γ. The least direct gap lies at Γ. Here k is in the reciprocal axes of the conventional cell."]}, "run_times": {"relaxation_and_ground_state": ["r²SCAN single point, 2 runs (12 atoms): 7 s (320 k-points) and 10 s (96 k-points, spin-polarised) on 4 vCPUs (AMD EPYC).", "r²SCAN relaxation (12 atoms, 96 k-points, 6 steps): 10 s on 4 vCPUs (AMD EPYC).", "r²SCAN single point with band energies, 2 runs (12 atoms, 96 k-points): 7 s (bands at 8 k-points) and 12 s (bands at 106 k-points) on 4 vCPUs (AMD EPYC).", "Together these used 3.1 vCPU-minutes."]}}